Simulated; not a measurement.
{"formula": "Na2AcPuO6", "space_group": "P2_1/c", "property": "electric field gradients and quadrupole couplings", "method": {"name": "r²SCAN+U (U = 1 eV on Pu)", "program": "dft", "known_error": "In our tests on 74 crystals, none a known magnet or with a U, 83 quadrupole couplings lay typically 10% from the measured ones, but small ones can be far off, and in four salts with nearly degenerate d orbitals Fe's Mössbauer splittings were mostly 1.6 to 3 times too large."}, "notes": ["The gradients are for atoms at rest. Vzz is the tensor's principal value of largest size. A coupling is the size of eQVzz/h, for the isotope's tabulated quadrupole moment Q (Stone, IAEA, INDC(NDS)-0833, 2021). A site's number counts its element's sites in the structure's order.", "Spin–orbit coupling is left out, which can move the gradients at and beside Pu. In our tests it moved some heavy elements' by next to nothing, and Bi's in Bi₂Se₃ by over half.", "We haven't compared a gradient at Ac with measurement, so the known error doesn't cover it.", "The gradients are those of the magnetic state, whose order, uneven filling of the orbitals or slight distortion can give a site a gradient or an asymmetry that the structure's symmetry forbids. Where it makes a site's atoms differ, the largest is given. An NQR line leaves out the hyperfine field of that order, which would split it.", "The remaining notes are on the crystal's structure and ground state.", "With spin–orbit coupling a gap in r²SCAN+U is usually too narrow, so it needn't be nearer the real one than the gap without.", "r²SCAN+U can choose the wrong magnetic order, or give one to a crystal that really has none."], "caution": "The crystal's structure or ground state is in some doubt; see the notes after the results.", "structure": {"cell": {"a": 5.8, "b": 6.099, "c": 10.2, "beta": 124.34}, "sites": [["Na", "4e", 0.2308, 0.039, 0.7327], ["Ac", "2a", 0, 0, 0], ["Pu", "2d", 0.5, 0, 0.5], ["O", "4e", 0.166, 0.1584, 0.4584], ["O", "4e", 0.2661, 0.7257, 0.4172], ["O", "4e", 0.3948, 0.0797, 0.2805]], "relaxed_in": "r²SCAN+U (U = 1 eV on Pu)", "starting_structure": "a calculated one from the Alexandria database"}, "values": {"sites": {"Na": {"Vzz_1e21_V_per_m2": -0.84, "asymmetry": 0.4, "Vzz_axis": "at 35° to its shortest bond (to O)", "isotope": "23Na", "quadrupole_coupling_size_MHz": 2.11, "highest_NQR_line_MHz": 1.08}, "Ac": {"Vzz_1e21_V_per_m2": -29.7, "asymmetry": 0.68}, "Pu": {"Vzz_1e21_V_per_m2": null}, "O1": {"Vzz_1e21_V_per_m2": 5.02, "asymmetry": 0.17, "isotope": "17O", "quadrupole_coupling_size_MHz": 3.11, "highest_NQR_line_MHz": 0.927}, "O2": {"Vzz_1e21_V_per_m2": 4.95, "asymmetry": 0.15, "isotope": "17O", "quadrupole_coupling_size_MHz": 3.06, "highest_NQR_line_MHz": 0.915}, "O3": {"Vzz_1e21_V_per_m2": 4.89, "asymmetry": 0.08, "isotope": "17O", "quadrupole_coupling_size_MHz": 3.02, "highest_NQR_line_MHz": 0.906}}}, "ground_state": {"method": "r²SCAN+U", "program": "dft", "energy_above_hull_meV_per_atom": 51, "magnetic_order": "antiferromagnetic"}, "notes_on_the_results": {"notes": ["In 10²¹ V/m², Vzz comes out as +10.7 (asymmetry 0.62) at Pu. That isn't given as a value, since the f shell may be partly filled, and this calculation can't be relied on for which of its orbitals are filled.", "The remaining notes are on the crystal's structure and ground state.", "The ground state's moments on plutonium are the spins alone, without the orbital moments that spin–orbit coupling brings. The real moments on plutonium, and their order, may be quite different, or they may vanish.", "The electrons with a U may settle in several states, and this is the lowest that a search found in this cell.", "The ground state's band edges weren't searched for again with spin–orbit coupling, so its gap with that may be too wide."]}, "run_times": {"this_property": ["r²SCAN+U single point with electric field gradients (40 atoms, 72 k-points, spin-polarised): 62 s on 16 vCPUs (AMD EPYC)."]}}